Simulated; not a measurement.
{"material": "amorphous SiO₂/largely crystalline HfO₂ with an oxide layer of 75% Pr and 25% Sr", "family": "dipole layers between amorphous silica and largely crystalline hafnia", "design": {"dopant": "Sr", "codopant": "Pr", "share": 75}, "added_cations_1e14_per_cm2": {"Pr": 5.44, "Sr": 1.81}, "method": "Learned potentials made this structure. NEP89 quenched the two films, and PET-MAD relaxed them, and then, with every mass set to 25 u, melted the middle of the stack at 5000 K, held it at 3200 K for 4.5 ps, cooled it to 1400 K in 9 ps and then to 100 K, and relaxed it. r²SCAN in our DFT code at 500 eV (PAW, Γ point, dipole correction) then relaxed it for up to 12 steps, towards 0.12 eV/Å. Atoms tagged 0 stayed where the potentials put them, and those tagged 2 moved as one body. The undoped stacks' and crystalline oxides' values were calculated beforehand in our DFT code, with the same PAW files. A threshold shift is the vacuum step of a blank, which is the same stack with a layer of HfO₂, less this stack's. The learned potential is poor for open 4f shells, so it melted La in place of Pr, and only the DFT relaxation tells the two apart. There Pr is trivalent, with its 4f electrons held in the core, so their levels are left out of the gap.", "check_against_measurements": "This method missed its check: for six elements, differences between mean shifts were 0.32 V off, where 0.25 was allowed and predicting no change gives 0.44. That supports a large change's direction, and not its size. The other quantities are unchecked. No measured shift was compared for Pr. Measured with Sr alone, in other stacks: the most negative of five caps of unknown dose (Kirsch et al., Applied Physics Letters, 2008), whose shifts were 0.25 to 0.6 V in size (Sivasubramani et al., VLSI Symposium 2007).", "limits": "There is no silicon channel, gate metal or fixed charge, and the layer was put at the interface by hand. The potentials have no explicit long-range electrostatics. PET-MAD's energies favour large dipoles more than r²SCAN's do, so it probably exaggerates differences between layers. The slab's free faces can set its gap. The melt's height is fixed by an assumed volume for each oxide, which the added thickness mostly repeats.", "note": "This is one small glass. Its step scatters from glass to glass by 0.6 to 1.2 V, depending on the layer, so only the mean of many is a prediction. A state's shares are as our DFT code divides it among the atoms, and another division would give other shares.", "caution": "Some of these results are doubtful; see the notes after them.", "zero_of_the_shifts": "The blank only adds HfO₂ to HfO₂, which should shift nothing, yet its vacuum step lies 0.26 ± 0.05 V from that of the stack with no layer, for an unknown cause. So the zero of these shifts is unsure by about that much, and those from the blank were mostly more negative than the measured ones.", "threshold_shift_of_all_cells_V": {"mean": -0.801, "standard_error": 0.067, "cells": 128, "mean_from_the_stack_with_no_layer": -0.536}, "r2SCAN": {"vacuum_step_hafnia_less_silica_eV": -1.325, "slab_gap_eV": 4.219, "highest_filled_state_shares": {"Si": 0.0, "O": 0.95, "Hf": 0.02, "Pr": 0.02, "Sr": 0.0}, "lowest_empty_state_shares": {"Si": 0.0, "O": 0.4, "Hf": 0.54, "Pr": 0.06, "Sr": 0.0}, "threshold_shift_V": -0.817, "largest_force_left_eV_per_angstrom": 0.045, "dopants": {"Pr": {"effective_coordination_number": 5.89, "oxygen_bond_angstrom": 2.444, "share_of_its_oxygens_on_Si": 0.45, "share_of_its_oxygens_on_Hf": 0.59}, "Sr": {"effective_coordination_number": 5.79, "oxygen_bond_angstrom": 2.587, "share_of_its_oxygens_on_Si": 0.58, "share_of_its_oxygens_on_Hf": 0.5}}, "Si_O_Si_bridges": 41, "oxygens_on_one_Si": 14, "O_O_bonds": 0}, "structure_from_the_learned_potentials": {"cell_angstrom": [10.5, 10.5, 29.0], "elements": "Si Si O O O Si O Si Si O O Si O O Si O O O O O O Si O O Si Si Si Si O O O Si O O O O Si O Si O O O O O Si O O O Si O O Si O Si O O Si O O O Si O Si O O O O O Si O Si O Hf O Hf O O O O O O O O O Hf Hf Hf Hf O O O O O O O Hf Hf Hf O O O O O Hf Hf O O O O Hf O Hf O O O Hf O Hf Hf O Hf O O Hf O O O O Hf Hf Hf O Hf O O O O O Hf O Hf O O O O Pr O O O Sr O Pr Sr Pr Pr Pr Pr O O O O O O", "tags": "1101001110111000010010110100001001100010000000110111110001011111001110111111111111212121212221121122212222212222121221221212122121211121211112221111111111111111111", "positions_angstrom": [[10.054, 7.567, 12.135], [5.748, 7.54, 9.319], [6.332, 1.3, 5.006], [6.392, 2.032, 10.175], [5.314, 8.679, 8.213], [4.929, 1.329, 5.86], [7.388, 0.741, 13.998], [0.216, 2.726, 10.299], [1.422, 9.567, 13.548], [9.841, 3.925, 6.733], [1.896, 2.35, 13.168], [6.271, 10.198, 13.462], [1.083, 1.474, 10.929], [1.359, 10.039, 5.253], [8.41, 9.022, 7.2], [3.289, 8.158, 5.433], [5.456, 6.79, 6.229], [0.513, 4.036, 11.182], [3.045, 9.826, 7.446], [9.927, 9.384, 6.771], [4.517, 6.62, 9.829], [8.284, 3.799, 7.195], [3.821, 1.888, 11.366], [9.263, 2.502, 14.753], [10.483, 0.13, 5.898], [7.966, 7.876, 14.468], [7.74, 1.018, 5.78], [6.879, 6.454, 6.924], [4.402, 2.863, 5.94], [0.426, 1.409, 6.768], [2.442, 10.378, 12.553], [3.821, 6.833, 6.212], [3.861, 0.31, 5.169], [7.41, 4.111, 11.405], [1.082, 2.92, 15.829], [8.003, 7.577, 6.595], [0.567, 2.962, 7.159], [3.082, 6.84, 7.69], [2.388, 1.408, 11.991], [7.867, 2.301, 6.767], [8.279, 9.181, 8.792], [9.19, 0.723, 5.027], [6.716, 6.516, 8.543], [3.444, 5.372, 5.586], [4.472, 10.071, 8.219], [1.948, 3.514, 6.585], [5.692, 0.204, 12.042], [4.482, 0.096, 9.737], [2.856, 9.693, 5.815], [0.434, 0.093, 14.351], [9.129, 2.315, 10.528], [3.447, 5.814, 8.899], [6.552, 8.241, 10.522], [10.212, 3.66, 15.335], [8.104, 3.951, 8.786], [0.556, 2.949, 8.777], [3.469, 4.04, 6.535], [7.093, 6.613, 14.973], [7.447, 10.14, 6.562], [9.15, 7.152, 13.476], [7.659, 3.152, 10.19], [2.096, 8.471, 14.488], [1.604, 5.239, 11.394], [0.713, 6.51, 11.859], [3.98, 4.497, 8.04], [5.157, 0.792, 7.393], [2.246, 5.459, 9.91], [8.316, 10.117, 11.289], [5.169, 1.112, 10.808], [7.414, 4.981, 6.499], [8.069, 8.851, 10.366], [9.105, 7.675, 10.847], [7.65, 6.195, 20.047], [0.832, 5.754, 18.164], [7.817, 1.756, 19.465], [9.583, 5.433, 20.131], [9.495, 2.838, 20.324], [8.177, 6.657, 18.196], [7.941, 3.542, 18.46], [3.586, 2.692, 15.468], [3.439, 6.078, 19.424], [6.451, 0.272, 19.724], [2.394, 9.681, 23.985], [6.376, 7.904, 20.091], [2.392, 2.997, 22.46], [2.326, 3.951, 14.281], [5.892, 8.246, 22.466], [2.137, 9.34, 18.535], [4.142, 6.843, 21.98], [5.628, 2.761, 20.248], [9.394, 9.678, 23.99], [7.642, 9.365, 22.173], [2.392, 1.621, 23.932], [9.554, 0.494, 19.298], [0.287, 4.669, 14.215], [4.144, 0.332, 23.557], [0.645, 1.551, 19.926], [2.809, 5.714, 17.471], [2.393, 6.872, 23.935], [0.643, 9.365, 22.17], [0.645, 6.844, 21.979], [9.498, 4.553, 16.497], [0.642, 4.115, 22.167], [5.892, 2.998, 22.46], [7.644, 0.331, 23.558], [2.39, 4.43, 23.986], [7.641, 6.845, 21.979], [4.768, 6.187, 17.049], [4.141, 1.594, 21.976], [7.643, 5.581, 23.559], [0.645, 1.593, 21.974], [9.393, 2.997, 22.46], [5.877, 8.505, 17.292], [5.894, 4.426, 23.989], [4.13, 9.333, 19.26], [4.142, 5.581, 23.561], [7.644, 1.593, 21.975], [4.892, 7.53, 18.777], [0.643, 5.581, 23.558], [9.393, 6.868, 23.933], [2.618, 2.187, 17.117], [4.143, 4.115, 22.172], [1.926, 8.208, 20.25], [9.393, 8.247, 22.464], [2.316, 0.479, 19.811], [4.146, 9.368, 22.168], [9.393, 1.617, 23.928], [6.505, 3.574, 15.316], [2.394, 8.248, 22.463], [4.52, 0.765, 19.862], [0.644, 0.332, 23.556], [8.776, 8.701, 15.612], [4.149, 4.24, 19.905], [2.518, 5.614, 15.513], [5.892, 9.675, 23.994], [1.657, 0.358, 17.17], [9.393, 4.428, 23.987], [2.521, 3.088, 20.405], [9.859, 4.218, 18.568], [7.788, 0.971, 17.478], [0.334, 7.122, 19.73], [5.894, 1.615, 23.927], [7.643, 4.115, 22.17], [5.89, 6.866, 23.935], [2.676, 4.932, 12.549], [9.36, 0.931, 12.695], [3.435, 3.873, 18.025], [5.93, 5.369, 19.438], [9.182, 8.041, 20.35], [0.32, 7.056, 15.791], [0.737, 2.737, 18.3], [4.415, 7.981, 15.405], [7.856, 4.63, 13.545], [5.932, 1.569, 15.946], [6.82, 5.115, 16.9], [7.904, 9.066, 18.411], [9.936, 0.577, 16.361], [0.26, 8.985, 12.49], [6.955, 8.702, 13.477], [4.303, 1.364, 17.96], [2.948, 7.877, 17.353], [5.111, 10.128, 14.603], [0.294, 8.482, 18.137]]}, "structure_after_r2SCAN": {"cell_angstrom": [10.5, 10.5, 29.0], "elements": "Si Si O O O Si O Si Si O O Si O O Si O O O O O O Si O O Si Si Si Si O O O Si O O O O Si O Si O O O O O Si O O O Si O O Si O Si O O Si O O O Si O Si O O O O O Si O Si O Hf O Hf O O O O O O O O O Hf Hf Hf Hf O O O O O O O Hf Hf Hf O O O O O Hf Hf O O O O Hf O Hf O O O Hf O Hf Hf O Hf O O Hf O O O O Hf Hf Hf O Hf O O O O O Hf O Hf O O O O Pr O O O Sr O Pr Sr Pr Pr Pr Pr O O O O O O", "tags": "1101001110111000010010110100001001100010000000110111110001011111001110111111111111212121212221121122212222212222121221221212122121211121211112221111111111111111111", "positions_angstrom": [[10.162, 7.81, 12.077], [5.757, 7.546, 9.325], [6.332, 1.3, 5.006], [6.402, 2.089, 10.094], [5.314, 8.679, 8.213], [4.929, 1.329, 5.86], [7.398, 1.082, 13.852], [0.207, 2.853, 10.309], [1.548, 9.774, 13.425], [9.841, 3.925, 6.733], [2.065, 2.56, 13.132], [6.288, 10.492, 13.421], [1.07, 1.631, 10.991], [1.359, 10.039, 5.253], [8.41, 9.022, 7.2], [3.289, 8.158, 5.433], [5.456, 6.79, 6.229], [0.479, 4.196, 11.148], [3.045, 9.826, 7.446], [9.927, 9.384, 6.771], [4.527, 6.618, 9.831], [8.284, 3.799, 7.195], [3.833, 2.078, 11.187], [9.402, 2.64, 14.72], [10.483, 0.13, 5.898], [8.09, 8.247, 14.463], [7.74, 1.018, 5.78], [6.879, 6.454, 6.924], [4.402, 2.863, 5.94], [0.426, 1.409, 6.768], [2.601, 10.586, 12.482], [3.821, 6.833, 6.212], [3.861, 0.31, 5.169], [7.357, 4.189, 11.38], [1.212, 3.196, 15.723], [8.003, 7.577, 6.595], [0.567, 2.962, 7.159], [3.082, 6.84, 7.69], [2.461, 1.61, 11.938], [7.867, 2.301, 6.767], [8.279, 9.181, 8.792], [9.19, 0.723, 5.027], [6.716, 6.516, 8.543], [3.444, 5.372, 5.586], [4.472, 10.071, 8.219], [1.948, 3.514, 6.585], [5.645, 0.349, 11.995], [4.476, 0.123, 9.724], [2.856, 9.693, 5.815], [0.532, 0.267, 14.225], [9.134, 2.423, 10.581], [3.457, 5.823, 8.892], [6.557, 8.251, 10.532], [10.309, 3.873, 15.222], [8.104, 3.951, 8.786], [0.556, 2.949, 8.777], [3.469, 4.04, 6.535], [7.309, 6.933, 14.955], [7.447, 10.14, 6.562], [9.315, 7.564, 13.494], [7.641, 3.212, 10.196], [2.226, 8.674, 14.356], [1.593, 5.386, 11.337], [0.756, 6.686, 11.809], [3.98, 4.497, 8.04], [5.157, 0.792, 7.393], [2.199, 5.527, 9.835], [8.287, 10.2, 11.273], [5.157, 1.214, 10.725], [7.414, 4.981, 6.499], [8.054, 8.919, 10.375], [9.124, 7.778, 10.859], [7.822, 6.562, 19.892], [0.966, 6.111, 18.01], [7.928, 2.158, 19.314], [9.75, 5.806, 20.015], [9.656, 3.196, 20.166], [8.395, 7.016, 18.054], [8.06, 3.989, 18.394], [3.741, 3.026, 15.369], [3.557, 6.42, 19.279], [6.602, 0.627, 19.61], [2.562, 10.066, 23.823], [6.542, 8.282, 19.944], [2.56, 3.382, 22.298], [2.422, 4.204, 14.194], [6.059, 8.631, 22.303], [2.302, 9.686, 18.38], [4.31, 7.228, 21.817], [5.812, 3.137, 20.081], [9.561, 10.063, 23.828], [7.81, 9.75, 22.01], [2.559, 2.006, 23.77], [9.688, 0.865, 19.1], [0.33, 4.852, 14.053], [4.312, 0.717, 23.395], [0.777, 1.891, 19.767], [2.951, 6.041, 17.321], [2.56, 7.257, 23.773], [0.81, 9.75, 22.007], [0.813, 7.229, 21.816], [9.627, 4.81, 16.372], [0.81, 4.5, 22.005], [6.06, 3.383, 22.298], [7.811, 0.716, 23.396], [2.558, 4.815, 23.824], [7.809, 7.23, 21.817], [4.888, 6.506, 16.883], [4.309, 1.979, 21.814], [7.811, 5.966, 23.396], [0.813, 1.978, 21.812], [9.56, 3.382, 22.297], [6.026, 8.8, 17.174], [6.062, 4.811, 23.827], [4.286, 9.686, 19.118], [4.31, 5.966, 23.398], [7.812, 1.978, 21.813], [5.041, 7.864, 18.649], [0.811, 5.966, 23.395], [9.561, 7.253, 23.77], [2.774, 2.522, 17.016], [4.311, 4.5, 22.009], [2.075, 8.579, 20.089], [9.56, 8.632, 22.302], [2.472, 0.856, 19.643], [4.314, 9.753, 22.006], [9.56, 2.002, 23.766], [6.688, 3.973, 15.183], [2.562, 8.633, 22.3], [4.668, 1.109, 19.719], [0.811, 0.717, 23.394], [8.858, 9.151, 15.576], [4.307, 4.61, 19.754], [2.574, 5.9, 15.384], [6.06, 10.06, 23.832], [1.81, 0.7, 17.038], [9.561, 4.813, 23.825], [2.692, 3.46, 20.254], [10.019, 4.584, 18.445], [7.875, 1.369, 17.356], [0.475, 7.498, 19.564], [6.062, 2.001, 23.765], [7.811, 4.5, 22.008], [6.058, 7.252, 23.772], [2.727, 5.113, 12.431], [9.408, 1.052, 12.648], [3.601, 4.219, 17.886], [6.067, 5.796, 19.268], [9.336, 8.425, 20.193], [0.41, 7.344, 15.714], [0.915, 3.119, 18.184], [4.533, 8.305, 15.301], [7.984, 4.964, 13.414], [6.07, 1.95, 15.809], [6.97, 5.494, 16.804], [8.003, 9.458, 18.341], [10.081, 0.836, 16.271], [0.43, 9.222, 12.293], [6.978, 8.996, 13.518], [4.49, 1.705, 17.815], [3.102, 8.212, 17.208], [5.165, 10.484, 14.596], [0.447, 8.854, 17.968]]}, "notes_on_the_results": {"known_limit": "Where our DFT code holds a lanthanide's 4f shell in the core, it uses pslibrary's PAW files with an added f projector. That projector was set by agreement with VASP, so a repeat in VASP isn't wholly independent. "}, "run_times": ["melt and quench of 2 cells with the learned potential PET-MAD, 64 runs (163 atoms): 2,326 to 5,967 s each on 4 vCPUs (AMD EPYC, Intel Xeon).", "r²SCAN relaxation in our DFT code, 128 runs (163 atoms): 181 to 1,067 s each on 16 vCPUs (AMD EPYC, Intel Xeon).", "HSE06 single point in our DFT code, 4 runs (163 atoms): 485 to 1,467 s each on 16 vCPUs (AMD EPYC, Intel Xeon)."]}